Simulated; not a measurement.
{"formula": "LiYbP4O12", "space_group": "C2/c", "property": "orbital make-up of the electronic states", "method": {"name": "r²SCAN, with Löwdin's projections of the states", "program": "our DFT code", "known_error": "In our tests on 61 crystals, our DFT code and VASP agreed within 0.05 eV on a centre and 1 point on a share nine times in ten, but another choice of orbitals often changes a share by 10 to 60% of itself, and typically moves a centre by 0.1 eV, or by 0.3 for an early metal's d and 0.7 for a metal's p."}, "notes": ["Our DFT code projects the states on free atoms' orbitals, made orthogonal by Löwdin's method, and our own script averages over energy, so counts and shares are approximate.", "A shell's centre is the mean energy of the middle 80% of its filled states, over all its element's atoms, and its marks are the means around their 10% and 90% points. Its count includes its share of the bonds, so a formally empty shell has one too.", "What a shell has below the lowest energy that is counted, as in the 2s bands of N, O and F, is left out, so its count can be short.", "Energies are from the valence-band top, and states are counted down to −12 eV. A shell may have gaps between its marks, so its centre is a mean and needn't be a level. Weight in a distant band can pull a mark far out, and the centre too.", "The shares of the highest filled and the lowest empty state are means over any states that are degenerate with them. Those within 0.3 eV can differ, since a flatter band nearby can outweigh that state.", "The rest of the states lies in shells that aren't named, such as most elements' outer s, or in no orbital, as between the atoms. Most metals' empty p shells aren't projected on, so their neighbours' counts and shares take in part of that weight.", "The d shell of Yb is wide enough to take in part of the neighbours' states, so its weight in the filled states can be too high.", "These states are calculated without spin–orbit coupling, which would split Yb 4f.", "The remaining notes are on the crystal's structure and ground state.", "r²SCAN binds trivalent Yb too weakly, by about 0.6 eV for each Yb atom beyond its usual error, and divalent YbCl₂ by 0.4, in our tests against measurement. It also puts Yb's filled 4f levels too high, which narrows the gap of a compound of divalent Yb or closes it.", "Beside the open 4f shell of trivalent Ce, Eu or Yb, the gap in r²SCAN usually opens at the 4f levels, and was 4 to 8 times too narrow in our tests on five oxides.", "With spin–orbit coupling a gap in r²SCAN is usually too narrow, so it needn't be nearer the real one than the gap without.", "r²SCAN can choose the wrong magnetic order, or give one to a crystal that really has none."], "caution": "The crystal's structure or ground state is in some doubt; see the notes after the results.", "values": {"filled_shells": {"Yb 5d": {"electrons_per_atom": 1.1, "centre_eV": -3.53, "lower_mark_eV": -5.8, "upper_mark_eV": -1.1}, "Yb 4f": {"electrons_per_atom": 13.0, "centre_eV": -1.16, "lower_mark_eV": -2.2, "upper_mark_eV": -0.1}, "P 3p": {"electrons_per_atom": 1.1, "centre_eV": -5.67, "lower_mark_eV": -9.9, "upper_mark_eV": -2.0}, "O 2p": {"electrons_per_atom": 5.0, "centre_eV": -2.81, "lower_mark_eV": -7.0, "upper_mark_eV": -0.6}}, "shares_within_0.3_eV_of_the_valence_band_top_percent": {"Yb 4f": 60, "O 2p": 38, "P 3p": 1, "the rest": 1}, "shares_within_0.3_eV_of_the_conduction_band_bottom_percent": {"Yb 4f": 95, "O 2p": 4, "the rest": 1}, "shares_of_the_highest_filled_state_percent": {"Yb 4f": 59, "O 2p": 40, "the rest": 1}, "shares_of_the_lowest_empty_state_percent": {"Yb 4f": 95, "O 2p": 4, "the rest": 1}, "other_spins_edge_below_the_valence_band_top_eV": 0.2, "other_spins_edge_above_the_conduction_band_bottom_eV": 5.58, "top_and_bottom_have_opposite_spins": false}, "structure": {"cell": {"a": 16.169, "b": 7.014, "c": 9.499, "beta": 125.98}, "sites": [["Li", "4e", 0, 0.2067, 0.25], ["Yb", "4e", 0, 0.702, 0.25], ["P", "8f", 0.1365, 0.0528, 0.1573], ["P", "8f", 0.1454, 0.3496, 0.5969], ["O", "8f", 0.0642, 0.0039, 0.2018], ["O", "8f", 0.0693, 0.4178, 0.4156], ["O", "8f", 0.1122, 0.2172, 0.0398], ["O", "8f", 0.1269, 0.3807, 0.7311], ["O", "8f", 0.1557, 0.1254, 0.5765], ["O", "8f", 0.2451, 0.0783, 0.3406]], "relaxed_in": "r²SCAN", "starting_structure": "a measured one from the Crystallography Open Database"}, "ground_state": {"method": "r²SCAN", "program": "our DFT code", "energy_above_hull_meV_per_atom": 0, "magnetic_order": "ferromagnetic", "kind_of_order_is_decided_in_this_method": false}, "notes_on_the_results": {"notes": ["The remaining notes are on the crystal's structure and ground state.", "One compound that might be among its lowest competing phases, YbP₃O₉ (space group R-3, with 104 atoms in its primitive cell), went uncalculated, so the energy above the hull may be too low.", "The magnetic order is undecided, since the lowest states are too close to rank with confidence."]}, "run_times": {"this_property": ["Our DFT code, r²SCAN single point with density of states (36 atoms, 5×5×5 k-mesh, 10×10×10 k-mesh for the density of states, spin-polarised): 23 min on 16 vCPUs (AMD EPYC)."]}}